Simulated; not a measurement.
{"formula": "La5Si5I3", "space_group": "C2/m", "property": "relaxed structure and formation energy", "method": {"name": "r²SCAN+rVV10", "program": "dft"}, "notes": ["A learned potential took the relaxation's first steps, and DFT finished it. No distortion of lower symmetry was looked for, except any that an order of spins or orbitals brings, so the crystal may be unstable against one.", "The values with spin–orbit coupling rest on a further run, with no atom moved. All the others leave it out.", "The hull is built from a list of measured and predicted phases of these elements, in the same method. Most of those were relaxed by a learned potential and then loosely by DFT, which in a few left the potential's cell as it was.", "The states at the Fermi level are averaged over about 0.1 eV.", "A label such as La1 counts that element's sites, in the structure's order.", "The formation energy is relative to double hcp La, diamond Si and solid I₂.", "Our list of phases has no other structure of this formula, so none was compared."], "values": {"formation_energy_eV_per_atom": -1.164, "energy_above_hull_meV_per_atom": 0, "cohesive_energy_eV_per_atom": 4.98, "band_gap_eV": 0.0, "states_at_fermi_level_per_eV_per_atom": 0.34, "unenhanced_sommerfeld_coefficient_mJ_per_K2_per_mol_of_atoms": 0.8, "density_g_per_cm3": 5.32, "volume_Å3_per_atom": 29.19, "magnetic_order": "none", "formation_energy_with_spin_orbit_eV_per_atom": -1.159, "band_gap_with_spin_orbit_eV": 0.0, "states_at_fermi_level_with_spin_orbit_per_eV_per_atom": 0.34, "dimensions_of_bonding": 3, "is_polar": false, "nearest_neighbours_Å": {"Si–Si": 2.36, "La–Si": 3.02, "La–I": 3.31}, "neighbours": {"La1 and La4": "4 Si at 3.09 to 3.10 Å, 4 I at 3.35 to 3.65 Å and 3 La at 3.93 to 4.11 Å", "La2": "8 Si at 3.11 to 3.18 Å, 1 I at 3.35 Å and 5 La at 3.92 to 4.03 Å", "La3": "9 Si at 3.15 to 3.27 Å, 1 I at 3.38 Å and 6 La at 3.96 to 4.13 Å", "La5": "5 Si (1 at 3.02, 2 at 3.11 and 2 at 3.12 Å), 3 I (1 at 3.31 and 2 at 3.32 Å) and 4 La (1 at 3.96, 1 at 4.03 and 2 at 4.13 Å)", "Si1, Si3, Si4 and Si5": "2 Si at 2.36 to 2.49 Å (115 to 118° apart) and 6 La at 3.09 to 3.27 Å", "Si2": "3 Si at 2.46 Å and 6 La at 3.02 to 3.17 Å", "I1 and I3": "4 La at 3.31 to 3.41 Å", "I2": "5 La at 3.35 to 3.65 Å"}, "lowest_mixture_of_other_formulas": [{"formula": "La4Si4I3", "space_group": "C2/m", "share_of_atoms": 0.846, "formation_energy_eV_per_atom": -1.213, "structure_is_from": "the Materials Project"}, {"formula": "LaSi", "space_group": "Cmcm", "share_of_atoms": 0.154, "formation_energy_eV_per_atom": -0.824, "structure_is_from": "the Materials Project"}], "energy_above_that_mixture_meV_per_atom": -10}, "structure": {"cell": {"a": 24.085, "b": 4.268, "c": 15.749, "beta": 110.39}, "sites": [["La", "4i", 0.0171, 0, 0.2904], ["La", "4i", 0.0859, 0, 0.5631], ["La", "4i", 0.1637, 0, 0.8344], ["La", "4i", 0.262, 0, 0.6705], ["La", "4i", 0.3386, 0, 0.9421], ["Si", "4i", 0.2407, 0, 0.1892], ["Si", "4i", 0.2502, 0, 0.039], ["Si", "4i", 0.3279, 0, 0.318], ["Si", "4i", 0.4244, 0, 0.2934], ["Si", "4i", 0.4915, 0, 0.5731], ["I", "4i", 0.0597, 0, 0.9338], ["I", "4i", 0.1728, 0, 0.437], ["I", "4i", 0.4093, 0, 0.7957]], "relaxed_in": "r²SCAN+rVV10", "before_relaxation": {"source": "a calculated one from the Materials Project", "space_group": "C2/m", "cell": {"a": 24.22, "b": 4.277, "c": 15.858, "beta": 110.46}, "sites": [["La", "4i", 0.0166, 0, 0.2911], ["La", "4i", 0.0859, 0, 0.5627], ["La", "4i", 0.1641, 0, 0.834], ["La", "4i", 0.2615, 0, 0.6707], ["La", "4i", 0.338, 0, 0.9418], ["Si", "4i", 0.2413, 0, 0.1899], ["Si", "4i", 0.2502, 0, 0.0395], ["Si", "4i", 0.3281, 0, 0.3181], ["Si", "4i", 0.4242, 0, 0.2947], ["Si", "4i", 0.4921, 0, 0.5725], ["I", "4i", 0.0608, 0, 0.933], ["I", "4i", 0.1729, 0, 0.4372], ["I", "4i", 0.4091, 0, 0.7952]]}}, "notes_on_the_results": {"notes": ["Through its 1 to 4 I, each La shares edges with 0 to 4 La, and corners with 3 to 9 La (La–I–La 70 to 141°). That count leaves out Si.", "The relaxed crystal is itself among the listed phases, one from the Materials Project, and the Materials Project or the COD lists a sample in its space group.", "No lower state came from starting with parallel spins."], "on_the_method": {"known_error": "On compounds with a large volume per atom in our tests, it missed measured formation enthalpies by 0.06 eV per atom and volumes by 1.7% on average. Its competing phases and elements may have used any of our builds. Put on one zero, their energies agreed within 0.13 meV per atom in nine of ten, but about one magnetic run in fifty ended in another state."}}, "run_times": {"relaxation_and_ground_state": ["The learned potential PET-MAD, first guess at the structure, which DFT may not use (26 atoms): 12 s on 4 vCPUs (AMD EPYC).", "r²SCAN+rVV10 single point, 5 runs (26 atoms): from 17 s (60 k-points, light settings) to 33 s (144 k-points) on 16 vCPUs (AMD EPYC), summing to 2.3 min.", "r²SCAN+rVV10 relaxation (26 atoms, 60 k-points, 6 steps): 34 s on 16 vCPUs (AMD EPYC).", "r²SCAN+rVV10 single point with band energies (26 atoms, 60 k-points, bands at 114 k-points): 79 s on 16 vCPUs (AMD EPYC).", "r²SCAN+rVV10 single point with density of states (26 atoms, 40 k-points, 320-point k-mesh for the density of states): 49 s on 16 vCPUs (AMD EPYC).", "r²SCAN+rVV10+SOC single point with density of states (26 atoms, 40 k-points, 320-point k-mesh for the density of states): 2.6 min on 16 vCPUs (AMD EPYC).", "Together these used 2.0 vCPU-hours."]}}